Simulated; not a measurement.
{"formula": "BaYBSe4", "space_group": "P2_1/m", "property": "spin–orbit splittings at the band edges", "method": {"name": "r²SCAN with spin–orbit coupling", "program": "dft", "known_error": "In our tests on 11 semiconductors with no atom heavier than tellurium, r²SCAN's split-off energies were typically 5% under the measured ones (in Carrier and Wei, arXiv:cond-mat/0403409), while its gaps are usually too narrow, and its spin splittings have had only one test against measurement (Sakano et al., arXiv:1205.3005)."}, "notes": ["The bands, and so the gap, were made self-consistent with spin–orbit coupling, with no atom moved.", "The crystal has an inversion, which with time reversal keeps every level twofold, so no band's spins are split.", "Coordinates of k are in the reciprocal axes of the conventional cell.", "The remaining notes are on the crystal's structure and ground state.", "The gap in r²SCAN+rVV10 is typically 20 to 30% too narrow, by our tests."], "values": {"r²SCAN_gap_without_the_coupling_eV": 1.73, "r²SCAN_gap_with_the_coupling_eV": 1.68, "valence_top_at": "Γ", "conduction_bottom_at": "zone-boundary point k = (0.5, 0, 0)", "valence_spin_splitting_meV": 0, "valence_spin_splitting_coefficient_α_eV_Å": 0, "conduction_spin_splitting_meV": 0, "conduction_spin_splitting_coefficient_α_eV_Å": 0}, "structure": {"cell": {"a": 6.417, "b": 6.679, "c": 8.591, "beta": 108.42}, "sites": [["Ba", "2e", 0.2257, 0.25, 0.4299], ["Y", "2e", 0.2665, 0.25, 0.9454], ["B", "2e", 0.7088, 0.25, 0.8159], ["Se", "2e", 0.8938, 0.25, 0.6529], ["Se", "2e", 0.8988, 0.25, 0.061], ["Se", "4f", 0.4964, 0.5043, 0.2262]], "relaxed_in": "r²SCAN+rVV10", "starting_structure": "a calculated one from the Alexandria database"}, "ground_state": {"method": "r²SCAN+rVV10", "program": "dft", "energy_above_hull_meV_per_atom": 39, "magnetic_order": "none"}, "notes_on_the_results": {"notes": ["Without the coupling, neither edge is a threefold level that lies clear of the other bands, so no split-off energy is given."]}, "run_times": {"this_property": ["r²SCAN single point (14 atoms, 24 k-points): 10 s on 4 vCPUs (AMD EPYC).", "r²SCAN single point (14 atoms, 120 k-points): 13 s on 16 vCPUs (AMD EPYC).", "r²SCAN single point with band energies (14 atoms, 24 k-points, bands at 87 k-points): 15 s on 16 vCPUs (AMD EPYC).", "r²SCAN single point with band energies, 2 runs (14 atoms, 24 k-points): 13 s (bands at 11 k-points) and 19 s (bands at 32 k-points) on 4 vCPUs (AMD EPYC).", "r²SCAN+SOC single point with band energies (14 atoms, 24 k-points, with a search for the band edges over many further k-points): 15 s on 16 vCPUs (AMD EPYC).", "Together these used 14 vCPU-minutes."]}}